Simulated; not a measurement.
{"formula": "AuOF", "space_group": "R-3", "property": "point defect", "of": {"defect": "F vacancy"}, "method": {"name": "r²SCAN supercell at one k-point, searched from several starting structures in PBEsol, corrected for its size, and set against HSE06's band edges", "program": "VASP 6.6.1, with our DFT code for the band edges and the permittivity, and pydefect 0.10.1 for the correction", "known_error": "Seven anion vacancies' levels were 0.6 eV from measured ones on average; formation energies were 0.5 eV off for Schottky and Frenkel pairs, nearly all in halides, and a like calculation of neutral oxygen vacancies was 0.8 eV off."}, "notes": ["Charges from +1 to −1 were calculated, in a supercell of 72 atoms whose images lie 11.3 Å apart. There, at one mean-value k-point, away from Γ, VASP relaxed six defect structures with PBEsol, and then, with r²SCAN, the best at each charge that the defect held. A relaxation stops, often at its first step in the second functional, once it is predicted to gain under 4 meV more in the first or 8 meV in the second, and that gain is counted. One that runs out of steps may have up to 50 meV left. The size correction (after Kumagai and Oba) uses a static permittivity of 4.9 to 5.1 by axis.", "The remaining notes are on the crystal's structure and ground state.", "In our tests on compounds of Rh, Ir, Pd, Pt or Au with oxygen or a halogen, the gap in r²SCAN was typically 30 to 50% narrower than HSE06's, which may itself be too wide."], "caution": "Some of these results are doubtful; see the notes after them.", "structure": {"cell": {"a": 13.35, "c": 6.239}, "sites": [["Au", "18f", 0.0537, 0.4658, 0.1795], ["O", "18f", 0.0054, 0.5837, 0.1201], ["F", "18f", 0.0725, 0.2136, 0.7899]], "relaxed_in": "r²SCAN", "starting_structure": "a guess, made by putting other elements into another crystal's structure, and relaxing or resizing it with learned potentials"}, "values": {"host_band_gap_eV": 3.23, "stable_charges": [1, 0, -1], "transition_levels": [{"charges": "+1/0", "above_valence_band_eV": 1.44, "below_conduction_band_eV": 1.79}, {"charges": "0/-1", "above_valence_band_eV": 2.71, "below_conduction_band_eV": 0.52}], "formation_energy_with_fermi_level_at_valence_band_top_eV": {"+1": -0.39, "0": 1.05, "-1": 3.76}, "formation_energy_with_fermi_level_in_mid_gap_eV": 1.05, "growth_for_these_energies": {"chemical_potentials_from_elements_at_0_K_eV": {"F": -1.56}, "in_equilibrium_with": ["elemental Au", "solid Au₃F₈ from the Materials Project"]}, "unpaired_electrons": {"+1": 0, "0": 1, "-1": 0}, "capture_of_a_carrier": {"charge_before": 1, "captures": "electron", "zero_phonon_line_eV": 1.79, "relaxation_energy_eV": 0.48, "mean_phonon_energy_meV": 36, "huang_rhys_factor": null, "classical_barrier_to_nonradiative_capture_eV": 0.88, "emission_peak_if_radiative_eV": 1.3, "emission_width_at_300_K_eV": 0.4}}, "ground_state": {"method": "r²SCAN", "program": "our DFT code", "energy_above_hull_meV_per_atom": 0, "magnetic_order": "none"}, "notes_on_the_results": {"notes": ["Aligned by the mean electrostatic potential, HSE06's valence-band top lies 0.87 eV below r²SCAN's, and its conduction-band bottom 0.53 eV above r²SCAN's, whose gap is 1.83 eV with the supercell's settings. These values leave out spin–orbit coupling, which narrows the ground state's gap by 0.03 eV. Unless it is said below, a deep level stays put while those edges move, so its depth changes by that edge's shift.", "At a charge of +1, one F atom nearby moves 1.2 Å, to lie between two empty sites, and then has 2 Au at 2.05 to 2.11 Å. At a charge of 0, with one unpaired electron and 83% of the atoms' spin on one Au and one O, its nearest Au (at first 1.92 Å away) moves about 0.05 Å inwards. At a charge of −1, its nearest Au (at first 1.92 Å away) moves about 0.2 Å inwards.", "By these energies the crystal can't form from F₂ and O₂ at 1000 K and 1 bar (−1.09 eV for F and −1.10 eV for O), so the growth that needs the least of those gases is taken, whether or not it is the best.", "At a charge of +1 the defect can capture an electron from the conduction-band bottom, which frees 1.79 eV. The atoms then move, by 12.2 amu^½ Å in mass-weighted distance, and give 0.48 eV to phonons, so the emission peaks at 1.30 eV. Of that relaxation, 0.06 eV is the correction for the cell's size, mostly for the ions' polarisation beyond it. The motion and its forces are only those within the cell. By the forces that set off that motion, the phonons' mean energy is 36 meV, and so the Huang–Rhys factor is 13. That makes the band 0.31 eV wide at half its height in the cold, and 0.40 eV at 300 K. The two states' parabolas cross 0.88 eV up, which is the classical barrier to capture without light. Any error in HSE06's gap passes into these energies. Stiff modes rule the phonons' mean energy, and far softer ones the atoms' motion, so that Huang–Rhys factor can't be trusted. In our tests in GaN, this method's emission peaks were 0.15 to 0.9 eV too low.", "With the Fermi level less than 0.39 eV above the valence-band top its energy is below zero, so it would form until it had pushed the Fermi level back.", "The level (0/−1) lies inside r²SCAN's own conduction band, and would leave the gap if it moved with that edge to HSE06's. Only the nearest neighbours are listed, so longer bonds may be left out. HSE06 often makes so wide a gap too narrow, by a few tenths of an eV or, in the widest, by over 2 eV, so levels may lie further from one edge or both than is given, and one just inside the true gap may be missed. The edges' error also passes into the formation energies of charged states, and of those with a shallow or localised carrier."]}, "run_times": {"this_property": ["Our DFT code, r²SCAN single point (18 atoms, 32 k-points): 9 s on 4 vCPUs (AMD EPYC).", "Our DFT code, HSE06 single point with band energies (18 atoms, 32 k-points, bands at 2 k-points): 71 s on 16 vCPUs (AMD EPYC).", "Our DFT code, r²SCAN single point with band energies (18 atoms, 80 k-points, bands at 4 k-points): 12 s on 4 vCPUs (AMD EPYC).", "Our DFT code, r²SCAN DFPT Γ-point phonons, permittivity and Born charges with their ground state (18 atoms, 54 k-points, further k-points of its own for the field's response): 44 s on 16 vCPUs (AMD EPYC).", "pydefect, finite-size charge corrections, 6 runs: 2 to 3 s each on 4 vCPUs (AMD EPYC), summing to 14 s.", "Its runs, timed or not, include those on the perfect crystal, and any on an element, but not those behind its hull of competing phases."]}}